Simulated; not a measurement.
{"material": "amorphous Ge₆₈Ti₃₂ oxide", "nominal_atomic_percent": {"Ge": 22.67, "O": 66.67, "Ti": 10.67}, "how_its_cells_were_made": "The learned potential PET-MAD-S 1.6 cooled 6 melts of about 102 atoms (starting temperature 3300 to 4000 K) at 73 to 89 K/ps, with its pressure corrected to DFT's, to 45% of their starting temperature, and then to 300 K in a few ps. VASP, in r²SCAN+rVV10 without spin, then relaxed each glass's atoms and volume at 0 K. Springs kept the hot anions from pairing. So fast a quench leaves more disorder than a real glass has, and the composition may really crystallise or unmix.", "cell": "Number 3 of 6. One cell's values scatter about the glass's.", "atoms_in_the_cell": {"Ge": 23, "O": 68, "Ti": 11}, "structure": {"method": "A learned potential's quench, last relaxed in r²SCAN+rVV10 by our DFT code.", "cubic_cell_side_angstrom": 11.547, "positions_angstrom": {"Ge": [[0.76, 9.21, 3.44], [6.79, 8.25, 2.34], [0.73, 3.32, 5.25], [9.33, 3.01, 6.36], [8.52, 3.56, 0.96], [3.01, 5.52, 5.25], [5.28, 8.94, 11.29], [5.63, 1.54, 7.61], [9.51, 5.61, 8.06], [5.84, 9.67, 7.47], [3.25, 4.47, 2.04], [0.2, 6.79, 11.14], [10.81, 11.45, 1.78], [7.7, 9.46, 5.15], [0.84, 8.73, 8.94], [5.59, 3.49, 5.27], [2.55, 1.79, 8.25], [8.72, 6.46, 0.48], [7.4, 7.7, 9.53], [2.24, 8.97, 0.03], [0.1, 0.06, 8.11], [8.3, 4.55, 4.05], [8.92, 11.54, 7.1]], "O": [[10.55, 4.74, 9.18], [0.92, 10.68, 4.39], [8.03, 6.4, 8.58], [11.08, 2.97, 6.47], [2.2, 10.66, 0.37], [10.74, 0.2, 0.04], [9.24, 5.91, 4.62], [7.62, 9.31, 3.43], [1.29, 5.56, 10.55], [3.83, 8.41, 0.67], [7.36, 2.35, 1.36], [6.37, 2.86, 6.73], [6.6, 4.68, 4.43], [1.44, 4.88, 5.67], [8.72, 4.56, 2.39], [3.22, 10.31, 5.72], [10.6, 11.12, 6.81], [0.51, 2.92, 10.9], [8.68, 1.71, 7.26], [0.36, 1.18, 2.32], [4.23, 4.45, 5.84], [8.13, 11.08, 5.62], [8.53, 11.23, 8.78], [3.95, 1.8, 7.25], [10.17, 2.89, 0.97], [1.34, 8.61, 7.3], [11.06, 1.42, 8.99], [7.9, 6.98, 1.94], [7.38, 11.53, 11.41], [1.62, 0.54, 7.37], [2.32, 8.52, 2.98], [6.1, 0.27, 2.62], [1.7, 3.8, 1.66], [6.14, 1.64, 9.28], [8.14, 4.9, 11.41], [11.22, 7.64, 9.68], [1.84, 2.01, 5.1], [5.26, 7.63, 2.94], [11.5, 7.95, 4.33], [8.69, 4.45, 7.06], [9.17, 0.14, 2.33], [0.24, 10.32, 9.27], [8.52, 7.79, 10.88], [10.46, 6.24, 0.63], [4.74, 10.39, 10.54], [8.81, 2.2, 10.46], [2.32, 8.58, 9.88], [5.97, 11.39, 7.26], [6.19, 9.0, 5.88], [5.81, 7.57, 10.33], [3.06, 5.66, 3.47], [8.8, 2.99, 4.7], [1.08, 7.86, 0.69], [3.28, 0.37, 3.42], [4.3, 8.97, 7.87], [11.33, 9.81, 2.1], [6.45, 9.29, 0.99], [3.25, 7.17, 5.7], [1.84, 3.38, 8.37], [2.88, 1.16, 9.82], [4.21, 1.13, 0.89], [4.41, 3.31, 2.41], [5.2, 2.03, 4.46], [10.56, 6.59, 7.06], [8.99, 8.48, 5.78], [7.13, 9.1, 8.52], [3.61, 5.92, 1.13], [11.43, 3.59, 3.73]], "Ti": [[4.65, 1.41, 2.79], [7.68, 0.87, 9.89], [7.53, 0.53, 1.6], [3.59, 7.31, 2.38], [2.3, 0.19, 4.89], [3.03, 8.77, 6.58], [0.16, 2.95, 2.08], [3.56, 0.17, 11.18], [10.19, 7.21, 5.39], [10.6, 1.77, 10.73], [0.68, 4.13, 9.61]]}}, "density": {"method": "The volume that VASP's r²SCAN+rVV10 gave after the learned potential's quench.", "known_error": "It was 4% from the measured density (root mean square) in 45 oxide glasses and dense films.", "g_per_cm3": 3.54}, "thermal_conductivity": {"method": "Calculated by the harmonic theory of Allen and Feldman, in r²SCAN+rVV10 without spin, by our plane-wave PAW DFT code. That relaxed the cell's atoms again at its volume, to 0.003 eV/Å, and found its force constants by perturbation theory, at 500 eV and Γ. They were interpolated to 4×4×4 wavevectors, with the long-ranged forces of the Born charges. A mode's diffusivity sums its couplings to the others by the heat flux, and we gave that sum's delta function a Gaussian's standard deviation of 1.1 meV, which is four spacings of the lower half of the modes. The modes have Bose–Einstein statistics, and the structure is frozen at every temperature. Anharmonicity, the long free paths of sound waves, any electrons' heat and a film's interfaces are left out.", "known_error": "It usually reads low, and it failed its check on films. For about 55 bulk oxide glasses at room temperature, it gave a median 0.8 of the measured value, and 0.65 to 1.1 for eight in ten. About a quarter of those were measured as diffusivities, which we multiplied by our own heat capacities. For 19 oxide and nitride films the median was 0.8 too, but that range was 0.5 to 1.6, and it predicted the changes between one laboratory's films no better than assuming none. In–Zn and In–Ga–Zn oxides read 0.45 to 0.75, and no oxide of Hf or Zr could be checked. Other temperatures are nearly unchecked, and the cold values can be much lower still, as Si₃N₄'s was at 100 K.", "cautions": ["Some of these results are doubtful; see the notes after them."], "at_300_k_w_per_m_k": 0.729, "along_x_y_and_z_at_300_k_w_per_m_k": [0.76, 0.778, 0.649], "by_temperature_w_per_m_k": {"100 K": 0.437, "150 K": 0.56, "200 K": 0.637, "250 K": 0.69, "300 K": 0.729, "400 K": 0.782, "500 K": 0.814, "600 K": 0.834}, "notes_on_the_results": {"cautions": ["In this cell, some interpolated modes away from Γ are imaginary, and are left out."]}}, "dielectric_response": {"method": "Perturbation theory in r²SCAN+rVV10 by our DFT code, on a shifted 2×2×2 mesh, with the ions' part from the harmonic modes at Γ. One soft mode can dominate that part in a cell.", "known_error": "These weren't themselves checked against measurements. In 356 oxide cells both constants were a median 2% above those of a method in VASP, whose static constant erred by about 25% against measured oxides. That one was 1.6 to 1.8 times too high for five of nine films with much La or Zr, and only 0.4 to 0.6 of the four highest measured constants, those of Nb₂O₅, SrTa₂O₆, LaLuO₃ and a bismuth borate.", "electronic_dielectric_constant": 3.12, "static_dielectric_constant": 8.07, "mean_born_charges_e": {"Ge": 3.59, "O": -1.9, "Ti": 4.24}}, "run_times": ["r²SCAN+rVV10 relaxation, perturbation theory with a field and Allen–Feldman sums in our DFT code (102 atoms): 747 s on 16 vCPUs (AMD EPYC)."]}